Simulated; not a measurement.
{"formula": "Sr2AgGa3Ge4", "space_group": "P-4m2", "property": "orbital make-up of the electronic states", "method": {"name": "r²SCAN, with Löwdin's projections of the states", "program": "our DFT code", "known_error": "In our tests on 61 crystals, our DFT code and VASP agreed within 0.05 eV on a centre and 1 point on a share nine times in ten, but another choice of orbitals often changes a share by 10 to 60% of itself, and typically moves a centre by 0.1 eV, or by 0.3 for an early metal's d and 0.7 for a metal's p."}, "notes": ["Our DFT code projects the states on free atoms' orbitals, made orthogonal by Löwdin's method, and our own script averages over energy, so counts and shares are approximate.", "A shell's centre is the mean energy of the middle 80% of its filled states, over all its element's atoms, and its marks are the means around their 10% and 90% points. Its count includes its share of the bonds, so a formally empty shell has one too.", "Energies are from the Fermi level, and states are counted down to −12 eV, or −17 for Ga 4s, Ga 4p, Ge 4s and Ge 4p. A shell may have gaps between its marks, so its centre is a mean and needn't be a level. Weight in a distant band can pull a mark far out, and the centre too.", "Densities of states are of both spins, and are converged to about 5%, except beside narrow peaks and in dips. Those at the Fermi level are averaged over about 0.1 eV, so beside a steep edge they take in its tail.", "The rest of the states lies in shells that aren't named, such as most elements' outer s, or in no orbital, as between the atoms. Most metals' empty p shells aren't projected on, so their neighbours' counts and shares take in part of that weight.", "The empty d shell of Sr is projected on for the shares, and not for the counts.", "The d shell of Sr is wide enough to take in part of the neighbours' states, so its weight at the Fermi level can be too high."], "structure": {"cell": {"a": 4.61, "c": 10.205}, "sites": [["Sr", "2g", 0, 0.5, 0.2483], ["Ag", "1a", 0, 0, 0], ["Ga", "1b", 0.5, 0.5, 0], ["Ga", "2g", 0, 0.5, 0.6229], ["Ge", "1c", 0.5, 0.5, 0.5], ["Ge", "1d", 0, 0, 0.5], ["Ge", "2g", 0, 0.5, 0.8671]], "relaxed_in": "r²SCAN", "starting_structure": "a calculated one from the Alexandria database"}, "values": {"filled_shells": {"Ag 4d": {"electrons_per_atom": 9.8, "centre_eV": -5.25, "lower_mark_eV": -5.9, "upper_mark_eV": -4.0}, "Ga 4s": {"electrons_per_atom": 1.2, "centre_eV": -6.99, "lower_mark_eV": -10.9, "upper_mark_eV": -2.4}, "Ga 4p": {"electrons_per_atom": 2.2, "centre_eV": -4.32, "lower_mark_eV": -9.8, "upper_mark_eV": -1.1}, "Ge 4s": {"electrons_per_atom": 1.4, "centre_eV": -8.55, "lower_mark_eV": -11.1, "upper_mark_eV": -2.8}, "Ge 4p": {"electrons_per_atom": 3.0, "centre_eV": -3.22, "lower_mark_eV": -7.4, "upper_mark_eV": -0.7}}, "states_at_the_fermi_level_per_eV_per_atom": 0.29, "mean_states_per_eV_per_atom_in_ranges_from_the_fermi_level": {"−1.5 to 0 eV": 0.33, "−0.3 to 0 eV": 0.29, "0 to 0.3 eV": 0.26, "0 to 1.5 eV": 0.34}, "shares_at_the_fermi_level_percent": {"Ge 4p": 44, "Ga 4p": 17, "Sr 4d": 12, "Ga 4s": 10, "Ge 4s": 8, "Ag 4d": 2, "the rest": 7}, "states_at_the_fermi_level_per_eV_per_atom_of_its_element": {"Sr 4d": 0.17, "Ag 4d": 0.054, "Ga 4s": 0.093, "Ga 4p": 0.16, "Ge 4s": 0.057, "Ge 4p": 0.32}}, "ground_state": {"method": "r²SCAN", "program": "our DFT code", "energy_above_hull_meV_per_atom": 64, "magnetic_order": "none"}, "notes_on_the_results": {"notes": ["Within 1.5 eV of the Fermi level the density of states, per eV and atom and averaged over about 0.1 eV, is highest (0.49) at −1.45 eV. Within 1.5 eV of the Fermi level it is lowest (0.24) at +0.20 eV."]}, "run_times": {"this_property": ["Our DFT code, r²SCAN single point with density of states, 2 runs (10 atoms, 256 k-points, 1,372-point k-mesh for the density of states): 33 to 36 s each on 16 vCPUs (AMD EPYC).", "Of these, the runs added for the analysis of the shells (methods run: r²SCAN) used 9.6 vCPU-minutes.", "Of these, the runs added for the analysis of the Fermi level (methods run: r²SCAN) used 8.8 vCPU-minutes.", "A calculation may also rest on runs that weren't added for it."]}}